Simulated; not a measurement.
{"material": "amorphous SiO₂/largely crystalline HfO₂ with an oxide layer of Pr, at 10.9×10¹⁴ cations/cm²", "family": "thinner and thicker dipole layers between amorphous silica and largely crystalline hafnia", "design": {"dopant": "Pr", "codopant": null, "share": 50, "cations": 12}, "added_cations_1e14_per_cm2": {"Pr": 10.88}, "method": "Learned potentials made this structure. NEP89 quenched the two films, and PET-MAD relaxed them, and then, with every mass set to 25 u, melted the middle of the stack at 5000 K, held it at 3200 K for 4.5 ps, cooled it to 1400 K in 9 ps and then to 100 K, and relaxed it. r²SCAN in our DFT code at 500 eV (PAW, Γ point, dipole correction) then relaxed it for up to 12 steps, towards 0.12 eV/Å. Atoms tagged 0 stayed where the potentials put them, and those tagged 2 moved as one body. The undoped stacks' and crystalline oxides' values were calculated beforehand in our DFT code, with the same PAW files. A threshold shift is the vacuum step of a blank, which is the same stack with a layer of HfO₂, less this stack's. The learned potential is poor for open 4f shells, so it melted La in place of Pr, and only the DFT relaxation tells the two apart. There Pr is trivalent, with its 4f electrons held in the core, so their levels are left out of the gap. The blank's layer has as many cations as this one. What HSE06 adds to the blank is taken from a blank with eight. No cell was tested for whether bonds still join the silica to the hafnia.", "check_against_measurements": "At this dose the method failed its check. With La, Al and Y, mean shifts from the blank were 0.37 V off, where predicting no shift gives 0.29, though the three came out in the measured order. From the stack with no layer, which wasn't the check's zero, they were 0.20 V off. The measured values were interpolated or scaled from other doses, and the other elements and quantities are unchecked at this one. No measured shift was compared for Pr.", "limits": "There is no silicon channel, gate metal or fixed charge, and the layer was put at the interface by hand. The potentials have no explicit long-range electrostatics. PET-MAD's energies favour large dipoles more than r²SCAN's do, so it probably exaggerates differences between layers. The slab's free faces can set its gap. The melt's height is fixed by an assumed volume for each oxide, which the added thickness mostly repeats.", "note": "This is one small glass. Its step scatters from glass to glass by 0.6 to 1.2 V, depending on the layer, so only the mean of many is a prediction. A state's shares are as our DFT code divides it among the atoms, and another division would give other shares.", "caution": "Some of these results are doubtful; see the notes after them.", "zero_of_the_shifts": "The blank only adds HfO₂ to HfO₂, which should shift nothing, yet its vacuum step lies 0.41 ± 0.05 V from that of the stack with no layer, for an unknown cause. So the zero of these shifts is unsure by about that much, and those from the blank were mostly more negative than the measured ones.", "threshold_shift_of_all_cells_V": {"mean": -0.858, "standard_error": 0.08, "cells": 127, "mean_from_the_stack_with_no_layer": -0.445}, "r2SCAN": {"vacuum_step_hafnia_less_silica_eV": 0.156, "slab_gap_eV": 3.478, "highest_filled_state_shares": {"O": 0.95, "Si": 0.0, "Hf": 0.05, "Pr": 0.0}, "lowest_empty_state_shares": {"O": 0.62, "Si": 0.09, "Hf": 0.0, "Pr": 0.28}, "threshold_shift_V": -2.016, "largest_force_left_eV_per_angstrom": 0.074, "dopants": {"Pr": {"effective_coordination_number": 5.09, "oxygen_bond_angstrom": 2.368, "share_of_its_oxygens_on_Si": 0.34, "share_of_its_oxygens_on_Hf": 0.44}}, "Si_O_Si_bridges": 43, "oxygens_on_one_Si": 10, "O_O_bonds": 0}, "structure_from_the_learned_potentials": {"cell_angstrom": [10.5, 10.5, 31.0], "elements": "O Si O O O O Si O O O Si O O Si O O Si Si Si O O Si O O O Si Si O Si O O O Si O O Si Si O O Si O Si O Si O O O O Si Si O O Si O O Si O O Si O O O O O O O Si O O O Si O O O Hf O O O O O Hf O O Hf O O Hf O O O Hf O O O Hf O O O Hf O Hf O O O O O O O O O O O Hf O O Hf Hf Hf O O Hf O O Hf Hf Hf Hf Hf Hf Hf O O O Hf Hf Hf O O O O O O Hf O O O O O O O Pr O O O Pr O O Pr O Pr Pr Pr Pr O Pr O O Pr Pr Pr Pr O O O", "tags": "010010001011001101110100101100110100100110001000000100100001011101101111112212221112112212212112212111222112122222112122222121222111111121111212111111111111111111111111111111", "positions_angstrom": [[7.891, 5.193, 6.502], [9.256, 1.998, 10.733], [6.822, 0.282, 8.232], [1.609, 0.13, 8.183], [1.952, 1.722, 10.44], [0.536, 1.276, 6.061], [8.693, 3.921, 7.166], [8.406, 7.182, 8.204], [6.346, 0.492, 12.577], [0.491, 7.145, 8.096], [8.841, 4.886, 10.2], [7.81, 1.778, 10.043], [2.058, 3.404, 5.552], [9.74, 7.282, 9.142], [9.934, 6.058, 10.223], [6.636, 8.424, 10.137], [4.563, 2.6, 8.441], [3.087, 8.335, 11.552], [2.435, 5.501, 11.819], [7.441, 5.605, 10.625], [5.439, 8.671, 7.935], [6.978, 10.421, 14.017], [3.94, 5.146, 5.414], [1.858, 6.798, 5.823], [2.474, 5.67, 10.18], [4.308, 0.776, 6.112], [6.337, 6.899, 10.736], [0.41, 0.76, 15.424], [6.03, 9.64, 9.086], [7.02, 7.79, 6.029], [3.994, 1.472, 12.078], [4.282, 9.265, 12.231], [7.302, 1.797, 8.498], [9.688, 8.622, 9.983], [4.41, 7.724, 5.668], [0.564, 7.515, 6.5], [1.071, 6.638, 14.328], [9.622, 7.086, 5.872], [4.414, 2.258, 5.363], [3.168, 2.521, 11.145], [1.689, 8.928, 11.925], [1.221, 1.483, 8.985], [6.127, 2.892, 8.539], [3.434, 6.524, 6.15], [3.39, 6.81, 12.237], [3.928, 3.719, 7.486], [5.436, 10.142, 5.755], [4.317, 1.161, 7.704], [8.194, 6.815, 6.623], [3.628, 3.622, 5.897], [8.135, 2.38, 7.214], [0.489, 5.646, 15.488], [0.884, 2.815, 6.482], [3.536, 6.479, 7.759], [10.184, 1.551, 9.468], [1.424, 10.497, 6.561], [8.848, 4.271, 8.727], [2.868, 0.084, 5.824], [5.616, 8.594, 6.319], [9.222, 3.624, 11.176], [0.703, 9.109, 6.242], [0.04, 7.885, 14.134], [2.876, 3.896, 12.021], [5.182, 0.05, 10.159], [10.112, 3.799, 6.393], [4.103, 2.945, 9.93], [3.593, 6.606, 9.364], [1.507, 2.741, 7.998], [5.091, 6.235, 9.899], [9.569, 1.182, 12.068], [4.973, 0.183, 11.773], [3.326, 8.118, 9.948], [6.774, 5.131, 18.009], [10.076, 3.504, 21.71], [10.095, 0.687, 24.107], [8.348, 10.071, 23.82], [6.549, 8.712, 21.742], [6.596, 9.749, 25.632], [8.346, 7.347, 23.628], [8.343, 2.097, 23.621], [10.097, 4.985, 20.167], [5.406, 5.261, 14.814], [8.37, 3.695, 19.812], [4.845, 8.601, 25.209], [10.109, 6.209, 21.888], [3.084, 8.743, 21.643], [1.344, 8.603, 25.213], [1.344, 4.824, 23.823], [6.589, 6.169, 21.963], [4.844, 10.072, 23.818], [8.344, 3.348, 25.207], [8.25, 1.042, 20.036], [8.345, 4.822, 23.821], [1.337, 3.767, 19.924], [8.34, 7.605, 21.535], [3.096, 2.056, 25.576], [3.099, 7.307, 25.585], [3.112, 3.477, 21.689], [6.595, 5.936, 24.112], [3.056, 0.953, 21.88], [10.031, 10.177, 20.19], [4.846, 9.007, 19.829], [4.842, 4.824, 23.821], [6.592, 7.308, 25.58], [6.594, 2.056, 25.574], [3.146, 6.192, 21.921], [2.834, 0.157, 18.083], [4.841, 7.348, 23.625], [1.286, 9.019, 19.856], [4.842, 2.097, 23.621], [10.091, 2.055, 25.579], [1.344, 10.072, 23.82], [3.094, 0.687, 24.106], [1.341, 7.35, 23.63], [10.08, 8.737, 21.704], [8.371, 2.39, 21.537], [8.346, 8.6, 25.211], [3.117, 4.927, 20.224], [3.093, 9.749, 25.633], [1.341, 2.1, 23.623], [4.843, 3.348, 25.206], [10.096, 9.747, 25.636], [10.092, 7.305, 25.589], [1.339, 7.659, 21.49], [10.094, 5.938, 24.114], [1.315, 2.39, 21.506], [1.343, 3.35, 25.209], [6.596, 0.685, 24.105], [3.093, 5.938, 24.113], [6.538, 10.222, 20.331], [6.731, 10.233, 18.161], [4.864, 1.014, 19.976], [6.563, 0.961, 21.984], [6.62, 4.931, 20.244], [4.813, 7.602, 21.49], [4.837, 2.36, 21.473], [6.594, 4.496, 25.634], [4.87, 3.769, 19.826], [10.056, 0.943, 21.924], [6.603, 3.471, 21.687], [8.44, 7.581, 16.712], [10.094, 4.496, 25.637], [3.045, 10.24, 20.147], [3.093, 4.496, 25.636], [7.82, 1.006, 14.925], [9.468, 2.888, 16.639], [4.97, 7.93, 16.76], [1.22, 5.735, 12.88], [4.967, 6.306, 19.926], [8.275, 8.973, 19.941], [9.696, 2.38, 14.337], [2.99, 5.071, 18.081], [5.637, 2.216, 16.93], [1.456, 6.326, 19.973], [4.813, 10.471, 16.987], [8.234, 4.274, 14.225], [6.163, 6.837, 12.343], [4.778, 7.557, 14.498], [9.905, 0.101, 18.066], [7.771, 1.909, 17.856], [8.799, 5.26, 16.417], [1.01, 1.594, 17.592], [4.914, 4.348, 17.015], [10.278, 5.423, 18.175], [1.577, 6.649, 17.574], [8.261, 6.287, 20.001], [1.219, 1.071, 19.972], [9.95, 9.196, 12.108], [6.483, 4.525, 13.073], [6.706, 7.67, 18.215], [9.441, 9.415, 15.797], [8.118, 9.308, 13.711], [2.482, 7.145, 14.98], [5.7, 9.832, 14.804]]}, "structure_after_r2SCAN": {"cell_angstrom": [10.5, 10.5, 31.0], "elements": "O Si O O O O Si O O O Si O O Si O O Si Si Si O O Si O O O Si Si O Si O O O Si O O Si Si O O Si O Si O Si O O O O Si Si O O Si O O Si O O Si O O O O O O O Si O O O Si O O O Hf O O O O O Hf O O Hf O O Hf O O O Hf O O O Hf O O O Hf O Hf O O O O O O O O O O O Hf O O Hf Hf Hf O O Hf O O Hf Hf Hf Hf Hf Hf Hf O O O Hf Hf Hf O O O O O O Hf O O O O O O O Pr O O O Pr O O Pr O Pr Pr Pr Pr O Pr O O Pr Pr Pr Pr O O O", "tags": "010010001011001101110100101100110100100110001000000100100001011101101111112212221112112212212112212111222112122222112122222121222111111121111212111111111111111111111111111111", "positions_angstrom": [[7.891, 5.193, 6.502], [9.266, 2.001, 10.675], [6.822, 0.282, 8.232], [1.609, 0.13, 8.183], [1.916, 1.73, 10.439], [0.536, 1.276, 6.061], [8.693, 3.921, 7.166], [8.406, 7.182, 8.204], [6.272, 0.504, 12.543], [0.491, 7.145, 8.096], [8.863, 4.883, 10.202], [7.796, 1.804, 10.04], [2.058, 3.404, 5.552], [9.74, 7.282, 9.142], [9.943, 6.062, 10.212], [6.618, 8.416, 10.126], [4.563, 2.6, 8.441], [3.033, 8.333, 11.464], [2.366, 5.467, 11.708], [7.446, 5.585, 10.602], [5.439, 8.671, 7.935], [6.847, 10.224, 13.903], [3.94, 5.146, 5.414], [1.858, 6.798, 5.823], [2.483, 5.594, 10.078], [4.308, 0.776, 6.112], [6.327, 6.881, 10.701], [0.252, 0.508, 15.112], [6.03, 9.64, 9.086], [7.02, 7.79, 6.029], [3.935, 1.441, 12.069], [4.24, 9.225, 12.148], [7.302, 1.797, 8.498], [9.656, 8.639, 9.937], [4.41, 7.724, 5.668], [0.564, 7.515, 6.5], [0.849, 6.492, 14.102], [9.622, 7.086, 5.872], [4.414, 2.258, 5.363], [3.142, 2.505, 11.141], [1.666, 8.982, 11.805], [1.221, 1.483, 8.985], [6.127, 2.892, 8.539], [3.434, 6.524, 6.15], [3.279, 6.794, 12.135], [3.928, 3.719, 7.486], [5.436, 10.142, 5.755], [4.317, 1.161, 7.704], [8.194, 6.815, 6.623], [3.628, 3.622, 5.897], [8.135, 2.38, 7.214], [0.168, 5.47, 15.157], [0.884, 2.815, 6.482], [3.536, 6.479, 7.759], [10.164, 1.552, 9.394], [1.424, 10.497, 6.561], [8.848, 4.271, 8.727], [2.868, 0.084, 5.824], [5.616, 8.594, 6.319], [9.294, 3.606, 11.129], [0.703, 9.109, 6.242], [-0.11, 7.786, 13.897], [2.881, 3.894, 11.983], [5.153, 0.056, 10.126], [10.112, 3.799, 6.393], [4.101, 2.908, 9.934], [3.602, 6.572, 9.346], [1.507, 2.741, 7.998], [5.109, 6.195, 9.838], [9.562, 1.128, 11.968], [4.914, 0.156, 11.741], [3.313, 8.087, 9.877], [6.496, 4.819, 17.576], [9.758, 3.128, 21.268], [9.754, 0.302, 23.653], [8.007, 9.685, 23.366], [6.22, 8.32, 21.298], [6.255, 9.363, 25.178], [8.006, 6.962, 23.174], [8.002, 1.712, 23.166], [9.771, 4.611, 19.718], [5.077, 5.046, 14.533], [8.047, 3.311, 19.36], [4.504, 8.216, 24.755], [9.772, 5.828, 21.435], [2.73, 8.35, 21.191], [1.003, 8.218, 24.758], [1.003, 4.439, 23.368], [6.243, 5.785, 21.515], [4.504, 9.686, 23.363], [8.003, 2.963, 24.752], [7.926, 0.657, 19.633], [8.005, 4.437, 23.366], [0.983, 3.307, 19.401], [8.014, 7.221, 21.099], [2.755, 1.67, 25.122], [2.759, 6.922, 25.131], [2.764, 3.083, 21.219], [6.254, 5.551, 23.657], [2.74, 0.566, 21.432], [9.696, 9.789, 19.768], [4.518, 8.628, 19.41], [4.502, 4.438, 23.367], [6.251, 6.923, 25.126], [6.253, 1.671, 25.12], [2.843, 5.794, 21.475], [2.494, -0.185, 17.689], [4.5, 6.963, 23.171], [0.94, 8.562, 19.342], [4.502, 1.712, 23.166], [9.75, 1.669, 25.125], [1.003, 9.687, 23.365], [2.754, 0.302, 23.651], [1.001, 6.965, 23.176], [9.766, 8.358, 21.27], [8.046, 2.026, 21.102], [8.005, 8.215, 24.757], [2.788, 4.519, 19.766], [2.753, 9.364, 25.178], [1.0, 1.714, 23.168], [4.502, 2.963, 24.752], [9.756, 9.362, 25.182], [9.751, 6.92, 25.134], [1.006, 7.263, 21.049], [9.753, 5.553, 23.66], [0.978, 1.998, 21.067], [1.002, 2.965, 24.754], [6.256, 0.3, 23.65], [2.753, 5.553, 23.659], [6.212, 9.848, 19.917], [6.461, 9.865, 17.79], [4.531, 0.628, 19.507], [6.21, 0.592, 21.54], [6.294, 4.555, 19.808], [4.475, 7.209, 21.042], [4.505, 1.97, 21.014], [6.253, 4.111, 25.18], [4.552, 3.379, 19.364], [9.715, 0.564, 21.486], [6.27, 3.09, 21.235], [8.038, 7.304, 16.281], [9.753, 4.11, 25.182], [2.708, 9.842, 19.711], [2.752, 4.111, 25.182], [7.689, 0.696, 14.934], [9.299, 2.676, 16.435], [4.606, 7.715, 16.511], [1.065, 5.67, 12.632], [4.65, 5.926, 19.462], [7.952, 8.584, 19.516], [9.462, 2.156, 14.204], [2.67, 4.658, 17.647], [5.386, 1.892, 16.515], [1.161, 5.885, 19.586], [4.53, 10.19, 16.709], [7.944, 3.974, 13.98], [6.066, 6.763, 12.28], [4.558, 7.341, 14.316], [9.553, -0.188, 17.681], [7.521, 1.544, 17.456], [8.483, 5.031, 16.103], [0.724, 1.343, 17.305], [4.629, 4.0, 16.649], [9.957, 5.216, 17.814], [1.325, 6.362, 17.224], [7.92, 5.906, 19.578], [0.89, 0.625, 19.588], [9.942, 9.236, 12.061], [6.223, 4.399, 12.784], [6.393, 7.34, 17.869], [9.215, 9.157, 15.599], [8.006, 9.19, 13.46], [2.247, 6.921, 14.814], [5.555, 9.566, 14.585]]}, "notes_on_the_results": {"known_limit": "Where our DFT code holds a lanthanide's 4f shell in the core, it uses pslibrary's PAW files with an added f projector. That projector was set by agreement with VASP, so a repeat in VASP isn't wholly independent. "}, "run_times": ["melt and quench of 2 cells with the learned potential PET-MAD, 64 runs (174 atoms): 2,315 to 6,805 s each on 4 vCPUs (AMD EPYC, Intel Xeon).", "r²SCAN relaxation in our DFT code, 128 runs (174 atoms): 188 to 1,014 s each on 16 vCPUs (AMD EPYC, Intel Xeon).", "HSE06 single point in our DFT code, 4 runs (174 atoms): 614 to 946 s each on 16 vCPUs (AMD EPYC, Intel Xeon)."]}